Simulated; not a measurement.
{"formula": "AgBr4Cl", "space_group": "P-1", "property": "band gap", "method": {"name": "HSE06, without phonons or spin–orbit coupling, but for the values that name the coupling", "program": "dft", "known_error": "In our tests on 80 compounds of Cu or Ag, HSE06 missed the measured gap by 0.35 eV on average, and was usually too narrow."}, "notes": ["HSE06's band edges were sought on its k-mesh, at points where the ground state's bands lie at or near their edges, and where its own levels pointed to a narrower gap. So a place that symmetry doesn't fix is usually taken from those bands, and is only rough.", "Coordinates of k are in the reciprocal axes of the conventional cell."], "caution": "The crystal's structure or ground state is in some doubt; see the notes after the results.", "values": {"band_gap_eV": 2.26, "gap_type": "indirect", "valence_top_at": "zone-boundary point k = (0.5, 0, −0.5)", "conduction_bottom_at": "near k = (0.18, 0.01, −0.5)", "least_direct_gap_eV": 2.34, "least_direct_gap_at": "zone-boundary point k = (0.5, 0, −0.5)", "band_gap_with_spin_orbit_eV": 2.25}, "structure": {"cell": {"a": 5.557, "b": 8.069, "c": 8.274, "alpha": 103.3, "beta": 93.48, "gamma": 102.48}, "sites": [["Ag", "2i", 0.2027, 0.3242, 0.0592], ["Br", "2i", 0.1575, 0.051, 0.7768], ["Br", "2i", 0.2441, 0.1413, 0.3077], ["Br", "2i", 0.297, 0.6769, 0.9957], ["Br", "2i", 0.2901, 0.6544, 0.3134], ["Cl", "2i", 0.2974, 0.6329, 0.5884]], "relaxed_in": "r²SCAN+rVV10", "starting_structure": "a calculated one from the Alexandria database"}, "ground_state": {"method": "r²SCAN+rVV10", "program": "dft", "energy_above_hull_meV_per_atom": 70, "band_gap_eV": 1.34, "magnetic_order": "none"}, "notes_on_the_results": {"notes": ["The gap with spin–orbit coupling is HSE06's, less the 0.01 eV that the coupling takes from the gap in r²SCAN on this structure.", "The remaining notes are on the crystal's structure and ground state.", "The crystal's relaxation moved far from the starting structure.", "The crystal's strongest bonds, judged by their lengths, formed layers before its relaxation, and now form a three-dimensional network."]}, "run_times": {"this_property": ["HSE06 single point with band energies (12 atoms, 45 k-points, bands at 10 k-points): 24 s on 32 vCPUs (Intel Xeon).", "r²SCAN single point (12 atoms, 36 k-points): 23 s on 4 vCPUs (Intel Xeon).", "r²SCAN single point (12 atoms, 112 k-points): 5 s on 16 vCPUs (AMD EPYC).", "r²SCAN single point with band energies, 4 runs (12 atoms, 36 k-points): from 5 s (bands at 70 k-points) to 12 s (bands at 45 k-points) on 16 vCPUs, summing to 37 s.", "r²SCAN single point with band energies (12 atoms, 36 k-points, bands at 15 k-points): 19 s on 4 vCPUs (Intel Xeon).", "r²SCAN+SOC single point with band energies (12 atoms, 36 k-points, with a search for the band edges over many further k-points): 6 s on 16 vCPUs (AMD EPYC).", "Together these used 28 vCPU-minutes.", "Of these, the runs added for a study of the band edges with spin–orbit coupling (methods run: r²SCAN, r²SCAN+SOC) used 16 vCPU-minutes.", "A calculation may also rest on runs that weren't added for it."]}}